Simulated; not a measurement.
{"formula": "K3Tl3MnBr8", "space_group": "R-3m", "property": "orbital make-up of the electronic states", "method": {"name": "r²SCAN+U+rVV10 (U = 1.7 eV on Mn), with Löwdin's projections of the states", "program": "our DFT code", "known_error": "In our tests on eleven compounds of Cr to Ni, VASP's U, which acts on other orbitals than our DFT code's, gave the d states 1 to 9 points more of the valence edge, in one made the lowest empty state another band's, and moved the d states' centre up by up to 0.4 eV and the anion's p down by up to 0.6 in the five where those were compared, while another choice of orbitals often changes a share by 10 to 60% of itself."}, "notes": ["Our DFT code projects the states on free atoms' orbitals, made orthogonal by Löwdin's method, and our own script averages over energy, so counts and shares are approximate.", "A shell's centre is the mean energy of the middle 80% of its filled states, over all its element's atoms, and its marks are the means around their 10% and 90% points. Its count includes its share of the bonds, so a formally empty shell has one too.", "Energies are from the valence-band top, and states are counted down to −12 eV, or −17 for K 3p, Tl 6s, Tl 6p and Br 4p. A shell may have gaps between its marks, so its centre is a mean and needn't be a level. Weight in a distant band can pull a mark far out, and the centre too.", "The U lowers the filled states of the shell that it acts on and raises the empty ones, so these figures depend on its size.", "The shares of the highest filled and the lowest empty state are means over any states that are degenerate with them. Those within 0.3 eV can differ, since a flatter band nearby can outweigh that state.", "The rest of the states lies in shells that aren't named, such as most elements' outer s, or in no orbital, as between the atoms. Most metals' empty p shells aren't projected on, so their neighbours' counts and shares take in part of that weight.", "These states are calculated without spin–orbit coupling, which would split Br 4p and Tl 6p.", "The remaining notes are on the crystal's structure and ground state.", "In our tests on five chlorides and bromides, the gap in r²SCAN with a U was up to 1.5 eV too narrow.", "With spin–orbit coupling a gap in r²SCAN+U+rVV10 is usually too narrow, so it needn't be nearer the real one than the gap without.", "r²SCAN+U+rVV10 can choose the wrong magnetic order, or give one to a crystal that really has none."], "caution": "The crystal's structure or ground state is in some doubt; see the notes after the results.", "structure": {"cell": {"a": 9.133, "c": 22.776}, "sites": [["K", "9d", 0.5, 0, 0.5], ["Tl", "9e", 0.5, 0, 0], ["Mn", "3b", 0, 0, 0.5], ["Br", "6c", 0, 0, 0.2473], ["Br", "18h", 0.1416, 0.8584, 0.5693]], "relaxed_in": "r²SCAN+U+rVV10 (U = 1.7 eV on Mn)", "starting_structure": "a calculated one from the Alexandria database"}, "values": {"filled_shells": {"K 3p": {"electrons_per_atom": 6.0, "centre_eV": -12.36, "lower_mark_eV": -12.5, "upper_mark_eV": -12.3}, "Tl 6s": {"electrons_per_atom": 2.0, "centre_eV": -3.43, "lower_mark_eV": -4.5, "upper_mark_eV": -0.3}, "Tl 6p": {"electrons_per_atom": 0.8, "centre_eV": null, "lower_mark_eV": null, "upper_mark_eV": -1.3}, "Mn 3d": {"electrons_per_atom": 5.2, "centre_eV": -3.14, "lower_mark_eV": -3.7, "upper_mark_eV": -1.0}, "Br 4p": {"electrons_per_atom": 5.6, "centre_eV": -1.58, "lower_mark_eV": -3.0, "upper_mark_eV": -0.6}}, "shares_within_0.3_eV_of_the_valence_band_top_percent": {"Br 4p": 73, "Tl 6s": 19, "Mn 3d": 6, "the rest": 1}, "shares_within_0.3_eV_of_the_conduction_band_bottom_percent": {"Tl 6p": 71, "Br 4p": 7, "Mn 3d": 6, "Tl 6s": 1, "the rest": 16}, "shares_of_the_highest_filled_state_percent": {"Br 4p": 75, "Tl 6s": 24, "the rest": 1}, "shares_of_the_lowest_empty_state_percent": {"Tl 6p": 61, "Br 4p": 2, "the rest": 37}, "other_spins_edge_below_the_valence_band_top_eV": 0.02, "other_spins_edge_above_the_conduction_band_bottom_eV": 0.02, "top_and_bottom_have_opposite_spins": true}, "ground_state": {"method": "r²SCAN+U+rVV10", "program": "our DFT code", "energy_above_hull_meV_per_atom": 41, "magnetic_order": "ferromagnetic", "kind_of_order_is_decided_in_this_method": false}, "notes_on_the_results": {"notes": ["Part of Tl 6p lies far down, among the s bands, which pull its lower mark down to −13.9 eV, and can pull its centre too, which comes out at −3.86 eV, so neither is given as a value.", "The highest energy at which K 3p holds most of the states is −12.22 eV, and the next band begins 2.25 eV above that.", "The remaining notes are on the crystal's structure and ground state.", "The magnetic order is undecided, since the lowest states are too close to rank with confidence. The spins lie 9.1 Å or more apart and hardly couple, so they would be paramagnetic at all but the lowest temperatures."]}, "run_times": {"this_property": ["Our DFT code, r²SCAN+U+rVV10 single point with density of states (15 atoms, 4×4×4 k-mesh, 8×8×8 k-mesh for the density of states, spin-polarised): 46 s on 16 vCPUs (AMD EPYC)."]}}